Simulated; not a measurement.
{"formula": "Ba2Ag4Sn3Ge", "space_group": "P-4m2", "property": "orbital make-up of the electronic states", "method": {"name": "r²SCAN, with Löwdin's projections of the states", "program": "our DFT code", "known_error": "In our tests on 61 crystals, our DFT code and VASP agreed within 0.05 eV on a centre and 1 point on a share nine times in ten, but another choice of orbitals often changes a share by 10 to 60% of itself, and typically moves a centre by 0.1 eV, or by 0.3 for an early metal's d and 0.7 for a metal's p."}, "notes": ["Our DFT code projects the states on free atoms' orbitals, made orthogonal by Löwdin's method, and our own script averages over energy, so counts and shares are approximate.", "A shell's centre is the mean energy of the middle 80% of its filled states, over all its element's atoms, and its marks are the means around their 10% and 90% points. Its count includes its share of the bonds, so a formally empty shell has one too.", "Energies are from the Fermi level, and states are counted down to −12 eV, or −17 for Ba 5p, Sn 5s, Sn 5p, Ge 4s and Ge 4p. A shell may have gaps between its marks, so its centre is a mean and needn't be a level. Weight in a distant band can pull a mark far out, and the centre too.", "Densities of states are of both spins, and are converged to about 5%, except beside narrow peaks and in dips. Those at the Fermi level are averaged over about 0.1 eV, so beside a steep edge they take in its tail.", "The rest of the states lies in shells that aren't named, such as most elements' outer s, or in no orbital, as between the atoms. Most metals' empty p shells aren't projected on, so their neighbours' counts and shares take in part of that weight.", "The empty d shell of Ba is projected on for the shares, and not for the counts.", "The d shell of Ba is wide enough to take in part of the neighbours' states, so its weight at the Fermi level can be too high.", "These states are calculated without spin–orbit coupling, which would split Ba 5p and Sn 5p."], "structure": {"cell": {"a": 4.792, "c": 11.357}, "sites": [["Ba", "2g", 0, 0.5, 0.2523], ["Ag", "1a", 0, 0, 0], ["Ag", "1b", 0.5, 0.5, 0], ["Ag", "2g", 0, 0.5, 0.6257], ["Sn", "1c", 0.5, 0.5, 0.5], ["Sn", "2g", 0, 0.5, 0.8719], ["Ge", "1d", 0, 0, 0.5]], "relaxed_in": "r²SCAN", "starting_structure": "a calculated one from the Alexandria database"}, "values": {"filled_shells": {"Ba 5p": {"electrons_per_atom": 6.0, "centre_eV": -13.58, "lower_mark_eV": -13.7, "upper_mark_eV": -13.2}, "Ag 4d": {"electrons_per_atom": 9.8, "centre_eV": -4.98, "lower_mark_eV": -5.6, "upper_mark_eV": -4.2}, "Sn 5s": {"electrons_per_atom": 1.7, "centre_eV": -7.19, "lower_mark_eV": -8.6, "upper_mark_eV": -2.6}, "Sn 5p": {"electrons_per_atom": 3.3, "centre_eV": -2.13, "lower_mark_eV": -5.6, "upper_mark_eV": -0.3}, "Ge 4s": {"electrons_per_atom": 1.8, "centre_eV": -7.95, "lower_mark_eV": -9.6, "upper_mark_eV": -2.7}, "Ge 4p": {"electrons_per_atom": 3.1, "centre_eV": -2.34, "lower_mark_eV": -6.1, "upper_mark_eV": -0.5}}, "states_at_the_fermi_level_per_eV_per_atom": 0.45, "mean_states_per_eV_per_atom_in_ranges_from_the_fermi_level": {"−1.5 to 0 eV": 0.54, "−0.3 to 0 eV": 0.49, "0 to 0.3 eV": 0.44, "0 to 1.5 eV": 0.33}, "shares_at_the_fermi_level_percent": {"Sn 5p": 46, "Ba 5d": 22, "Ge 4p": 12, "Ag 4d": 7, "Sn 5s": 3, "Ge 4s": 2, "the rest": 8}, "states_at_the_fermi_level_per_eV_per_atom_of_its_element": {"Ba 5d": 0.49, "Ag 4d": 0.085, "Sn 5s": 0.046, "Sn 5p": 0.7, "Ge 4s": 0.078, "Ge 4p": 0.53}}, "ground_state": {"method": "r²SCAN", "program": "our DFT code", "energy_above_hull_meV_per_atom": 57, "magnetic_order": "none"}, "notes_on_the_results": {"notes": ["Within 1.5 eV of the Fermi level the density of states, per eV and atom and averaged over about 0.1 eV, is highest (0.69) at −0.85 eV. It stays above half of that from −2.63 to +0.58 eV, which reaches beyond those 1.5 eV. Within 1.5 eV of the Fermi level it is lowest (0.16) at the upper end of that range."]}, "run_times": {"this_property": ["Our DFT code, r²SCAN single point with density of states, 2 runs (10 atoms, 192 k-points, 1,176-point k-mesh for the density of states): 43 s each on 16 vCPUs (AMD EPYC).", "Of these, the runs added for the analysis of the shells (methods run: r²SCAN) used 11 vCPU-minutes.", "Of these, the runs added for the analysis of the Fermi level (methods run: r²SCAN) used 11 vCPU-minutes.", "A calculation may also rest on runs that weren't added for it."]}}